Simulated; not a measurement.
{"formula": "Cs2AgCuBr4Cl2", "space_group": "I4/mmm", "property": "Bader charges", "method": {"name": "r²SCAN+U+rVV10 (U = 3 eV on Cu), with Bader's analysis of the density", "program": "our DFT code", "known_error": "In our tests on over 100 crystals, our DFT code's and VASP's mean charges of an element differed by 0.01 e in the median, and by about 0.3 e at most, in perchlorates, where our DFT code's match a calculation with all the electrons."}, "notes": ["A Bader charge is not an oxidation state: in a salt it's usually smaller, and in an alloy it also counts how the atoms share the space.", "Our own script averages the atoms' charges, and gives any maximum of the density on a bond between two like atoms of a non-metal or metalloid to those atoms.", "Electrons between the atoms, as in an electride, count as an atom's unless the density has a maximum there."], "caution": "The crystal's structure or ground state is in some doubt; see the notes after the results.", "structure": {"cell": {"a": 7.357, "c": 10.781}, "sites": [["Cs", "4d", 0, 0.5, 0.25], ["Ag", "2a", 0, 0, 0], ["Cu", "2b", 0, 0, 0.5], ["Br", "8h", 0.2706, 0.2706, 0], ["Cl", "4e", 0, 0, 0.2241]], "relaxed_in": "r²SCAN+U+rVV10 (U = 3 eV on Cu)", "starting_structure": "a calculated one from the Open Quantum Materials Database"}, "values": {"mean_charges_e": {"Cs": 0.86, "Ag": 0.69, "Cu": 0.75, "Br": -0.48, "Cl": -0.62}, "mean_basin_volumes_Å3": {"Cs": 36.1, "Ag": 17.3, "Cu": 12.1, "Br": 32.5, "Cl": 30.1}}, "ground_state": {"method": "r²SCAN+U+rVV10", "program": "our DFT code", "energy_above_hull_meV_per_atom": 21, "magnetic_order": "none"}, "notes_on_the_results": {"notes": ["The remaining notes are on the crystal's structure and ground state.", "The crystal comes out as a metal with its U, which suits insulators: a U favours moments, and an order of charges or orbitals that would open a gap can be missed."]}, "run_times": {"this_property": ["Our DFT code, r²SCAN+U+rVV10 single point with Bader charges (10 atoms, 7×7×7 k-mesh): 51 s on 4 vCPUs (Intel Xeon)."]}}